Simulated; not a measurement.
{"formula": "Sr3Pt8Ga", "space_group": "R3m", "property": "electric field gradients and quadrupole couplings", "method": {"name": "r²SCAN", "program": "dft", "known_error": "These runs use's own PAW data, which differ from the ground state's."}, "notes": ["The gradients are for atoms at rest. Vzz is the tensor's principal value of largest size. A coupling is the size of eQVzz/h, for the isotope's tabulated quadrupole moment Q (Stone, IAEA, INDC(NDS)-0833, 2021). A site's number counts its element's sites in the structure's order.", "Spin–orbit coupling is left out, which can move the gradients at and beside Pt. In our tests it moved some heavy elements' by next to nothing, and Bi's in Bi₂Se₃ by over half."], "caution": "Some of these results are doubtful; see the notes after them.", "structure": {"cell": {"a": 5.503, "c": 26.682}, "sites": [["Sr", "3a", 0, 0, 0], ["Sr", "3a", 0, 0, 0.1298], ["Sr", "3a", 0, 0, 0.5154], ["Pt", "3a", 0, 0, 0.3152], ["Pt", "3a", 0, 0, 0.8169], ["Pt", "9b", 0.1664, 0.8336, 0.3995], ["Pt", "9b", 0.1664, 0.8336, 0.9006], ["Ga", "3a", 0, 0, 0.6533]], "relaxed_in": "r²SCAN", "starting_structure": "a guess, made by putting other elements into a known structure and scaling its cell"}, "values": {"sites": {"Sr1": {"Vzz_1e21_V_per_m2": 1.46, "asymmetry": 0.0, "isotope": "87Sr", "quadrupole_coupling_size_MHz": 10.8, "highest_NQR_line_MHz": 1.8}, "Sr2": {"Vzz_1e21_V_per_m2": -0.36, "asymmetry": 0.0, "isotope": "87Sr", "quadrupole_coupling_size_MHz": 2.65, "highest_NQR_line_MHz": 0.442}, "Sr3": {"Vzz_1e21_V_per_m2": 2.45, "asymmetry": 0.0, "isotope": "87Sr", "quadrupole_coupling_size_MHz": 18.1, "highest_NQR_line_MHz": 3.01}, "Pt1": {"Vzz_1e21_V_per_m2": -22.2, "asymmetry": 0.0, "Vzz_axis": "along c"}, "Pt2": {"Vzz_1e21_V_per_m2": -31.5, "asymmetry": 0.0, "Vzz_axis": "along c"}, "Pt3": {"Vzz_1e21_V_per_m2": -26.6, "asymmetry": 0.18, "Vzz_axis": "at 73° to its shortest bond (to Ga)"}, "Pt4": {"Vzz_1e21_V_per_m2": -28.5, "asymmetry": 0.19, "Vzz_axis": "at 34° to its shortest bond (to Pt)"}, "Ga": {"Vzz_1e21_V_per_m2": -6.22, "asymmetry": 0.0, "isotope": "69Ga", "quadrupole_coupling_size_MHz": 25.7, "highest_NQR_line_MHz": 12.9}}}, "ground_state": {"method": "r²SCAN", "program": "dft", "energy_above_hull_meV_per_atom": 70, "magnetic_order": "none"}, "notes_on_the_results": {"notes": ["By Löwdin's projections in the DFT code, Pt2's d orbitals hold 9.03 electrons, and dxy + dx²−y² − (dxz + dyz)/2 − dz² is +0.16, with z along the axis of Vzz; Pt3's d orbitals hold 9.02 electrons, and dxy + dx²−y² − (dxz + dyz)/2 − dz² is +0.15, with z along the axis of Vzz; Pt4's d orbitals hold 9.02 electrons, and dxy + dx²−y² − (dxz + dyz)/2 − dz² is +0.19, with z along the axis of Vzz. These counts move charge from anions to cations, so they compare only between sites with like neighbours, and to about 0.03 electron. A positive imbalance makes Vzz more positive, but uneven p orbitals, which aren't counted, often outweigh it.", "The gradient at Pt1, Pt2, Pt3 and Pt4 is what is left of large parts that cancel.", "At Sr1, Sr2, Sr3 and Ga, a coarser mesh of k-points may change the gradient by up to a quarter, or by 0.04 × 10²¹ V/m² where it is small.", "We haven't compared a gradient at Pt1, Pt2, Pt3 and Pt4 with measurement, so the known error doesn't cover it.", "The remaining notes are on the crystal's structure and ground state.", "The crystal's relaxation moved far from the starting structure."]}, "run_times": {"this_property": ["r²SCAN single point with electric field gradients (12 atoms, 864 k-points): 2.3 min on 4 vCPUs (Intel Xeon).", "r²SCAN single point with electric field gradients on a coarser k-mesh as a check (12 atoms, 500 k-points): 63 s on 4 vCPUs (Intel Xeon).", "r²SCAN single point (12 atoms, 500 k-points): 86 s on 4 vCPUs (Intel Xeon).", "Together these used 19 vCPU-minutes."]}}